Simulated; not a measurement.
{"material": "amorphous Hf₉₂Al₈ oxide", "nominal_atomic_percent": {"Al": 2.7, "Hf": 31.08, "O": 66.22}, "how_its_cells_were_made": "The learned potential PET-MAD-S 1.6 cooled 6 melts of about 100 atoms (starting temperature 4100 to 4500 K) at 91 to 99 K/ps, with its pressure corrected to DFT's, to 45% of their starting temperature, and then to 300 K in a few ps. VASP, in r²SCAN+rVV10 without spin, then relaxed each glass's atoms and volume at 0 K. Springs kept the hot anions from pairing. So fast a quench leaves more disorder than a real glass has, and the composition may really crystallise or unmix.", "cell": "Number 3 of 6. One cell's values scatter about the glass's.", "atoms_in_the_cell": {"Al": 2, "Hf": 32, "O": 67}, "structure": {"method": "A learned potential's quench, last relaxed in r²SCAN+rVV10 by our DFT code.", "cubic_cell_side_angstrom": 10.653, "positions_angstrom": {"Al": [[8.81, 6.03, 0.68], [1.43, 5.74, 7.28]], "Hf": [[9.44, 0.98, 1.47], [6.47, 3.31, 0.31], [1.42, 6.8, 10.52], [8.38, 0.98, 8.98], [3.13, 8.44, 2.9], [9.38, 6.47, 5.9], [1.35, 10.0, 6.31], [6.75, 4.71, 5.63], [9.74, 4.39, 8.72], [3.25, 2.61, 6.22], [9.48, 8.16, 8.72], [3.8, 0.9, 1.06], [8.54, 3.51, 3.3], [1.28, 1.34, 9.39], [6.65, 5.75, 8.73], [3.13, 5.48, 2.4], [1.26, 4.47, 4.67], [10.16, 2.22, 6.18], [4.87, 2.87, 3.45], [3.99, 8.27, 8.35], [3.33, 3.95, 9.73], [6.48, 0.02, 2.72], [4.57, 0.85, 8.68], [4.55, 10.03, 5.51], [6.7, 1.49, 6.2], [1.55, 0.57, 3.46], [8.46, 9.46, 5.82], [9.08, 8.61, 2.68], [6.61, 8.83, 10.56], [6.21, 6.05, 2.59], [3.99, 6.36, 5.79], [0.73, 3.6, 1.07]], "O": [[10.3, 5.3, 10.61], [4.51, 6.99, 2.1], [5.36, 10.05, 1.04], [4.69, 1.15, 6.72], [7.68, 9.57, 3.92], [0.89, 1.04, 7.46], [6.56, 1.59, 8.26], [3.26, 1.73, 2.81], [0.65, 1.77, 2.09], [6.59, 3.98, 3.59], [1.49, 2.58, 5.3], [2.08, 9.24, 4.49], [5.65, 7.38, 9.38], [1.98, 7.21, 1.74], [7.07, 7.65, 1.67], [8.63, 0.67, 6.68], [10.38, 9.15, 7.15], [2.94, 0.28, 9.9], [0.5, 3.18, 9.68], [0.66, 6.15, 5.58], [1.13, 4.74, 2.7], [7.55, 4.92, 1.43], [10.18, 0.67, 10.15], [8.15, 6.91, 9.86], [5.19, 3.27, 5.63], [9.61, 6.91, 1.93], [8.17, 7.82, 6.94], [5.68, 6.15, 4.54], [2.41, 4.95, 0.59], [5.26, 4.62, 9.76], [3.15, 9.93, 7.4], [4.83, 9.45, 3.59], [10.41, 10.1, 2.52], [7.97, 2.93, 5.54], [9.52, 8.08, 4.66], [7.8, 4.25, 9.61], [8.06, 9.6, 9.26], [8.03, 9.99, 1.35], [0.09, 8.22, 10.15], [8.13, 1.53, 2.98], [2.55, 10.13, 1.96], [4.83, 2.18, 10.21], [5.69, 1.85, 1.85], [8.34, 5.49, 4.48], [3.04, 2.52, 8.24], [2.62, 7.14, 7.17], [4.73, 8.16, 6.29], [2.94, 6.68, 4.12], [7.76, 1.74, 0.06], [3.31, 4.09, 3.97], [9.26, 2.53, 8.08], [5.72, 1.11, 4.34], [2.73, 4.7, 6.34], [5.33, 9.76, 9.1], [2.42, 2.47, 0.31], [2.89, 7.87, 9.85], [6.51, 10.1, 6.15], [10.14, 3.45, 4.43], [5.48, 5.52, 7.09], [8.09, 5.2, 7.19], [2.07, 5.31, 8.91], [4.88, 4.41, 1.84], [2.91, 0.73, 5.2], [10.38, 6.38, 7.98], [9.45, 3.19, 1.52], [0.2, 4.1, 6.99], [0.1, 0.42, 5.06]]}}, "density": {"method": "The volume that VASP's r²SCAN+rVV10 gave after the learned potential's quench.", "known_error": "It was 4% from the measured density (root mean square) in 45 oxide glasses and dense films.", "g_per_cm3": 9.39}, "thermal_conductivity": {"method": "Calculated by the harmonic theory of Allen and Feldman, in r²SCAN+rVV10 without spin, by our plane-wave PAW DFT code. That relaxed the cell's atoms again at its volume, to 0.003 eV/Å, and found its force constants by perturbation theory, at 500 eV and Γ. They were interpolated to 4×4×4 wavevectors, with the long-ranged forces of the Born charges. A mode's diffusivity sums its couplings to the others by the heat flux, and we gave that sum's delta function a Gaussian's standard deviation of 1.2 meV, which is four spacings of the lower half of the modes. The modes have Bose–Einstein statistics, and the structure is frozen at every temperature. Anharmonicity, the long free paths of sound waves, any electrons' heat and a film's interfaces are left out.", "known_error": "It usually reads low, and it failed its check on films. For about 55 bulk oxide glasses at room temperature, it gave a median 0.8 of the measured value, and 0.65 to 1.1 for eight in ten. About a quarter of those were measured as diffusivities, which we multiplied by our own heat capacities. For 19 oxide and nitride films the median was 0.8 too, but that range was 0.5 to 1.6, and it predicted the changes between one laboratory's films no better than assuming none. In–Zn and In–Ga–Zn oxides read 0.45 to 0.75, and no oxide of Hf or Zr could be checked. Other temperatures are nearly unchecked, and the cold values can be much lower still, as Si₃N₄'s was at 100 K.", "at_300_k_w_per_m_k": 0.871, "along_x_y_and_z_at_300_k_w_per_m_k": [0.881, 0.861, 0.869], "by_temperature_w_per_m_k": {"100 K": 0.412, "150 K": 0.576, "200 K": 0.705, "250 K": 0.801, "300 K": 0.871, "400 K": 0.958, "500 K": 1.01, "600 K": 1.04}}, "dielectric_response": {"method": "Perturbation theory in r²SCAN+rVV10 by our DFT code, on a shifted 2×2×2 mesh, with the ions' part from the harmonic modes at Γ. One soft mode can dominate that part in a cell.", "known_error": "These weren't themselves checked against measurements. In 356 oxide cells both constants were a median 2% above those of a method in VASP, whose static constant erred by about 25% against measured oxides. That one was 1.6 to 1.8 times too high for five of nine films with much La or Zr, and only 0.4 to 0.6 of the four highest measured constants, those of Nb₂O₅, SrTa₂O₆, LaLuO₃ and a bismuth borate.", "electronic_dielectric_constant": 4.37, "static_dielectric_constant": 17.7, "mean_born_charges_e": {"Al": 3.18, "Hf": 4.95, "O": -2.46}}, "run_times": ["r²SCAN+rVV10 relaxation, perturbation theory with a field and Allen–Feldman sums in our DFT code (101 atoms): 926 s on 16 vCPUs (AMD EPYC)."]}